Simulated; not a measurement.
{"formula": "Sr2IrO5", "space_group": "Pnma", "property": "lattice thermal conductivity", "of": {"temperature_K": 300}, "method": {"name": "harmonic phonons by finite displacements in r²SCAN", "program": "Our DFT code for the forces and phonopy 4.13 for the interpolation, with our own scripts for the force constants and sums", "known_error": "In our tests of r²SCAN, 11 of 136 crystals with a measured structure had an imaginary mode, and in 7 crystals whose lowest mode was at 20i to 73i cm⁻¹, VASP's lay within 9 cm⁻¹ of it."}, "notes": ["Wavevectors q are in the reciprocal axes of the conventional cell.", "The values leave out spin–orbit coupling.", "The remaining notes are on the crystal's structure and ground state.", "With spin–orbit coupling a gap in r²SCAN is usually too narrow, so it needn't be nearer the real one than the gap without.", "The magnetic orders were compared without spin–orbit coupling, which is strong on Ir, and can change which is lowest.", "r²SCAN can choose the wrong magnetic order, or give one to a crystal that really has none."], "caution": "Some of these results are doubtful; see the notes after them.", "values": {"conductivity_W_per_m_K": null}, "structure": {"cell": {"a": 7.161, "b": 5.487, "c": 11.016}, "sites": [["Sr", "4c", 0.0199, 0.25, 0.2136], ["Sr", "4c", 0.3316, 0.25, 0.9184], ["Ir", "4c", 0.3205, 0.25, 0.5614], ["O", "4a", 0, 0, 0], ["O", "4c", 0.2139, 0.25, 0.3971], ["O", "4c", 0.4581, 0.25, 0.7069], ["O", "8d", 0.1623, 0.0014, 0.6127]], "relaxed_in": "r²SCAN", "starting_structure": "a calculated one from the Alexandria database"}, "ground_state": {"method": "r²SCAN", "program": "our DFT code", "energy_above_hull_meV_per_atom": 2, "magnetic_order": "antiferromagnetic"}, "notes_on_the_results": {"notes": ["No conductivity was calculated, since the Boltzmann equation needs every phonon to be real.", "There are imaginary modes at 4 of the 8 wavevectors that were calculated. The lowest calculated mode is 102i cm⁻¹ at q = (1/2, 0, 1/2). It has 98% of its kinetic energy on O. O moves furthest. So the crystal would distort at 0 K, unless zero-point motion prevents it. Heat can make such a structure stable, which harmonic phonons can't show.", "The remaining notes are on the crystal's structure and ground state.", "The ground state's band edges weren't searched for again with spin–orbit coupling, so its gap with that may be too wide.", "Without a U, the gap in r²SCAN of a compound with moments on an open d shell can be several times too narrow."]}, "run_times": {"this_property": ["Our DFT code, r²SCAN single point, 131 runs (spin-polarised): from 56 s (32 atoms, 128 k-points) to 9.0 min (64 atoms, 64 k-points) on 16 vCPUs (AMD EPYC), summing to 7.3 h.", "Our DFT code, PBEsol+U single point (32 atoms, 24 k-points, spin-polarised): 60 s on 4 vCPUs (AMD EPYC).", "Our DFT code, PBEsol+U single point, 2 runs (32 atoms, spin-polarised): 48 s (108 k-points) and 52 s (128 k-points) on 16 vCPUs (AMD EPYC).", "Our DFT code, PBEsol+U relaxation (32 atoms, 48 k-points, spin-polarised, 6 steps): 51 s on 16 vCPUs (AMD EPYC).", "Our DFT code, PBEsol+U single point with band energies, 3 runs (32 atoms, 108 k-points, spin-polarised): from 61 s (bands at 39 k-points) to 98 s (bands at 88 k-points) on 16 vCPUs, summing to 3.8 min.", "Our DFT code, PBEsol+U DFPT permittivity and Born charges with their ground state (32 atoms, 108 k-points, 192-point k-mesh for the field's response in a reduced basis, spin-polarised): 25 min on 32 vCPUs (AMD EPYC).", "phonopy, phonon spectrum and thermal properties from given force constants (32 atoms): 8 s on 4 vCPUs (AMD EPYC).", "phonopy, phonon density of states from given force constants (32 atoms): 3 s on 4 vCPUs (AMD EPYC).", "Together these used 131 vCPU-hours."]}}